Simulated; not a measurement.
{"formula": "MnFe(PO4)2", "space_group": "P2_1/m", "property": "dielectric response", "method": {"name": "r²SCAN+U (U = 1.7 eV on Mn and 2.5 eV on Fe) finite displacements for the vibrations and the Born charges, by forces and Berry phases, and HSE06 perturbation theory for the electronic permittivity, at 0 K, in its magnetic order", "program": "dft", "known_error": "In our tests of this method on magnetic insulators in which HSE06 gave a value, most of them with a U, the electronic permittivity was typically 5% from the measured one (12 crystals, whose mean errors reached 10%), and the static one typically 7% (15, many measured at room temperature, whose mean errors reached 21%)."}, "notes": ["Perturbation theory here doesn't take r²SCAN with spin, so the electronic permittivity is HSE06's, on the same structure.", "The indices and the reflectance, at normal incidence, hold well below the gap and above the vibrations, and the polarisability is by Clausius and Mossotti's relation. A single permittivity is a mean over directions, and the single index and the reflectance follow from the mean electronic permittivity. The principal indices are listed lowest first, and the birefringence is their spread.", "Tensors have x along a and y in the plane of a and b, and a Born tensor is that of the atom at its site's listed position, with a row for each direction of the field. An element's sites are numbered in the structure's order.", "The listed frequencies are harmonic, at Γ and transverse, with each degenerate set given once. Stability away from Γ wasn't calculated.", "The remaining notes are on the crystal's structure and ground state.", "In our tests on oxides, the gap in r²SCAN with a U missed measured ones by 0.5 eV on average, and was about as often too wide as too narrow.", "r²SCAN+U can choose the wrong magnetic order, or give one to a crystal that really has none."], "caution": "Some of these results are doubtful; see the notes after them.", "values": {"static_permittivity": 9.75, "electronic_permittivity": 3.59, "ionic_permittivity": 6.16, "refractive_index": 1.9, "principal_refractive_indices": [1.827, 1.905, 1.952], "birefringence": 0.124, "reflectance_below_the_gap": 0.096, "electronic_polarisability_Å3_per_formula_unit": 15.1, "static_permittivity_tensor": [[8.03, 0, -0.08], [0, 12.9, 0], [-0.08, 0, 8.36]], "electronic_permittivity_tensor": [[3.38, 0, 0.14], [0, 3.63, 0], [0.14, 0, 3.76]], "born_charges_e": [{"site": "Mn", "mean": 3.58, "tensor": [[3.24, 0, 0.26], [0, 3.84, 0], [0.61, 0, 3.66]]}, {"site": "Fe", "mean": 3.77, "tensor": [[3.44, 0, -0.06], [0, 3.97, 0], [-0.57, 0, 3.89]]}, {"site": "P1", "mean": 4.2, "tensor": [[3.84, 0, -0.54], [0, 4.26, 0], [1.05, 0, 4.5]]}, {"site": "P2", "mean": 4.08, "tensor": [[3.68, 0, 0.76], [0, 3.57, 0], [-0.67, 0, 5.01]]}, {"site": "O1", "mean": -1.86, "tensor": [[-2.62, 0, 0.84], [0, -1.05, 0], [1.13, 0, -1.89]]}, {"site": "O2", "mean": -1.77, "tensor": [[-2.51, 0, -0.71], [0, -1.02, 0], [-1.47, 0, -1.77]]}, {"site": "O3", "mean": -2.04, "tensor": [[-1.21, 0, 0.23], [0, -1.17, 0], [0.22, 0, -3.73]]}, {"site": "O4", "mean": -2.01, "tensor": [[-1.2, 0, -0.67], [0, -0.99, 0], [-0.23, 0, -3.82]]}, {"site": "O5", "mean": -2.03, "tensor": [[-1.68, -0.04, -0.54], [-0.29, -2.9, 0.52], [-0.34, 0.35, -1.5]]}, {"site": "O6", "mean": -1.96, "tensor": [[-1.65, 0.04, 0.49], [-0.03, -2.8, 0.71], [0.3, 0.32, -1.43]]}], "infrared_active_frequencies_cm-1": [100, 174, 179, 194, 225, 227, 240, 244, 251, 298, 304, 310, 335, 352, 400, 410, 421, 497, 505, 516, 531, 570, 597, 640, 671, 903, 945, 961, 969, 1004, 1079, 1104, 1205], "permittivity_that_each_adds": [0.64, 0.36, 0.06, 0.13, 1.03, 0.12, 0.44, 0.15, 0.11, 0.01, 0.01, 0.28, 0.05, 0.81, 0.06, 0.2, 0.13, 0.01, 0.18, 0.09, 0.1, 0.03, 0.04, 0.08, 0.07, 0.3, 0.05, 0.03, 0.01, 0.26, 0.25, 0.07, 0.0], "other_optical_frequencies_cm-1": [75, 98, 127, 144, 156, 174, 175, 199, 228, 239, 244, 246, 292, 311, 311, 322, 347, 376, 386, 406, 497, 508, 544, 552, 578, 600, 651, 680, 911, 954, 968, 979, 1005, 1050, 1075, 1119], "highest_polar_longitudinal_frequency_cm-1": 1229}, "structure": {"cell": {"a": 4.793, "b": 5.856, "c": 9.741, "beta": 90.95}, "sites": [["Mn", "2e", 0.0749, 0.25, 0.2184], ["Fe", "2e", 0.4409, 0.25, 0.7227], ["P", "2e", 0.6085, 0.25, 0.4033], ["P", "2e", 0.8984, 0.25, 0.9079], ["O", "2e", 0.2081, 0.25, 0.8836], ["O", "2e", 0.2912, 0.25, 0.3777], ["O", "2e", 0.6593, 0.25, 0.5573], ["O", "2e", 0.8406, 0.25, 0.0616], ["O", "4f", 0.2552, 0.5473, 0.1651], ["O", "4f", 0.25, 0.5437, 0.6681]], "relaxed_in": "r²SCAN+U (U = 1.7 eV on Mn and 2.5 eV on Fe)", "starting_structure": "a calculated one from the Alexandria database"}, "ground_state": {"method": "r²SCAN+U", "program": "dft", "energy_above_hull_meV_per_atom": 10, "magnetic_order": "antiferromagnetic"}, "notes_on_the_results": {"notes": ["Of the 6.16 that the ions add to the mean permittivity, 1.03 comes from the vibration at 225 cm⁻¹ (kinetic energy 58% O and 27% Fe), 0.81 from that at 352 cm⁻¹ (46% Fe and 41% O) and 0.64 from that at 100 cm⁻¹ (49% O, 26% P and 18% Fe). The polar vibrations' mean frequency, weighted by what each adds and taken over inverse squares, is 216 cm⁻¹.", "The lowest optical vibration's kinetic energy is 43% O, 21% Fe, 18% P and 18% Mn, and the highest one's 60% O and 40% P.", "Where the gap without exact exchange is narrow or closed, as it is here, HSE06's electronic permittivity can be far off.", "The structure's symmetry forbids piezoelectricity.", "For comparison, the crystal was relaxed again and calculated wholly in PBEsol, with a U of 3.5 eV on Fe and 3.9 eV on Mn. Its volume there is 1.0% larger. Its gap on the k-mesh is then 1.03 eV. That gives a mean electronic permittivity of 4.61 and a static one of 11.4, with the lowest vibration at 71 cm⁻¹. That relaxation, and any run in PBEsol with phonons or Berry phases, count in this record's times, but not in its values."]}, "run_times": {"this_property": ["r²SCAN+U finite-difference Γ-point phonons with their ground state (48 atoms, 40 k-points, spin-polarised): 67 min on 16 vCPUs (Intel Xeon).", "r²SCAN+U single point with Berry-phase polarisation, 45 runs (48 atoms, 112 k-points, spin-polarised): 26 s to 7.5 min each on 16 vCPUs, summing to 2.2 h.", "HSE06 single point (48 atoms, 16 k-points, spin-polarised): 9.1 min on 16 vCPUs (AMD EPYC).", "HSE06 DFPT permittivity and Born charges with their ground state (48 atoms, 16 k-points, further k-points of its own for the field's response, spin-polarised): 36 min on 32 vCPUs (Intel Xeon).", "PBEsol+U single point, 3 runs (48 atoms, spin-polarised): from 14 s (16 k-points) to 19 s (84 k-points) on 16 vCPUs, summing to 52 s.", "PBEsol+U search for the lowest filling of the orbitals (48 atoms, 9 k-points, spin-polarised, light settings): 39 s on 4 vCPUs (Intel Xeon).", "PBEsol+U relaxation (48 atoms, 16 k-points, spin-polarised, 7 steps): 14 s on 16 vCPUs (AMD EPYC).", "PBEsol+U single point with band energies, 2 runs (48 atoms, 84 k-points, spin-polarised): 41 s (bands at 22 k-points) and 69 s (bands at 72 k-points) on 16 vCPUs (Intel Xeon).", "PBEsol+U DFPT Γ-point phonons, permittivity and Born charges with their ground state (48 atoms, 40 k-points, further k-points of its own for the field's response, spin-polarised): 21 min on 16 vCPUs (Intel Xeon).", "Together these used 81 vCPU-hours."]}}